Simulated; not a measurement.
{"formula": "NiS2O6F2", "space_group": "P-3", "property": "lattice thermal conductivity", "of": {"temperature_K": 300}, "method": {"name": "the phonons' Boltzmann equation with three-phonon, four-phonon and isotope scattering but none by spins, and wave-like tunnelling between branches, on forces from r²SCAN+U+rVV10", "program": "The DFT code, and phono3py 4.13, with our own scripts for the force constants, the four-phonon rates and the isotopes' scattering", "known_error": "In our test of r²SCAN+rVV10 near 300 K on 14 crystals of layers or chains, and none of molecules, it was typically a factor of 1.4 from the measured value, and mostly too high. None of those was a metal or a magnet, or held hydrogen. Our first tests had four-phonon rates from the quartic constants alone. With this record's method, on r²SCAN's or r²SCAN+rVV10's forces from the DFT code, 68 crystals' conductivities near 300 K lay a median of 12% above their measured values, and missed them by a factor of 1.3 on average. Most of those have no molecular ion."}, "notes": ["The crystal is taken as perfectly ordered, and any mixing of its elements on one kind of site, as in a solid solution, would usually lower the conductivity, and greatly if their masses differ widely.", "The conductivity is a mean over directions, for the perfect lattice as it is at 0 K, whether or not that survives to this temperature.", "The force constants were fitted to the forces in 128 randomly displaced supercells, with Born charges found by perturbation theory with PBEsol+U, on the crystal as relaxed in that, with a U of 6.2 eV on Ni.", "Across weak bonds the value is the least sure: in three layered crystals, other random supercells moved it by 11 to 24%, and the ratio of the best direction to the worst by up to 37%.", "The forces are those of the ferromagnetic state that was calculated, at 0 K. Heat that the spins carry is left out, and so is their scattering of phonons. That scattering would lower the lattice's part, above all where the spins are disordered. In our test at 300 K, MnF₂, MnO and MnTe, and NiO and Fe₂O₃ with a U, came out at 0.7 to 1.4 times their measured conductivities, but Cr₂O₃ at 3.4 times.", "The strongest bonds set the cubic forces' share, which says little of a loosely held atom.", "The carriers' medians are weighted by the heat that each mode carries, and that of the free path needn't be the product of the other two. These medians follow whichever modes still carry the heat, so more scattering can raise them.", "The carriers' speed along a direction is only its part that way, and the figures that name no direction are of the mean.", "Branches are counted from the lowest at each wavevector.", "The phonons' mesh has 847 wavevectors, and a listed mode's share of the heat is that of all its equivalent wavevectors together. The modes nearest Γ also stand for the longer waves that the mesh misses, so their shares, and those of the lowest frequencies, depend on the mesh.", "Tunnelling between branches is in the conductivity, and is left out of the shares of the heat and of the medians.", "The heat capacity and the diffusivity too are the vibrations' alone.", "Wavevectors q are in the reciprocal axes of the conventional cell.", "The remaining notes are on the crystal's structure and ground state.", "In our tests on oxides of divalent Mn or Ni, the gap in r²SCAN with a U was mostly too narrow, by up to 1.8 eV.", "r²SCAN+U+rVV10 can choose the wrong magnetic order, or give one to a crystal that really has none."], "caution": "The crystal's structure or ground state is in some doubt; see the notes after the results.", "values": {"conductivity_W_per_m_K": 3.2, "conductivity_by_axis_W_per_m_K": {"a": 4.2, "b": 4.2, "c": 1.1}, "isotopically_pure_conductivity_W_per_m_K": 3.2, "conductivity_in_100_nm_grains_W_per_m_K": 2.5, "conductivity_by_axis_within_one_100_nm_grain_W_per_m_K": {"a": 3.4, "b": 3.4, "c": 0.87}, "frequency_below_which_heat_is_carried_in_100_nm_grains_cm-1": {"50%": 70, "90%": 205}, "percent_of_heat_by_the_lowest_three_branches_in_100_nm_grains": 75, "lattice_thermal_diffusivity_mm2_per_s": 1.5, "isochoric_heat_capacity_MJ_per_m3_K": 2.14, "heat_carriers": {"median_free_path_nm": 14, "median_speed_km_per_s": 2.6, "median_lifetime_ps": 5.0, "percent_of_heat_capacity_that_carries_half_the_heat": 1.8}, "heat_carriers_along_the_best_direction": {"median_speed_km_per_s": 2.1, "median_lifetime_ps": 5.0, "percent_of_heat_capacity_that_carries_half_the_heat": 1.2}, "heat_carriers_along_the_worst_direction": {"median_speed_km_per_s": 1.2, "median_lifetime_ps": 8.5, "percent_of_heat_capacity_that_carries_half_the_heat": 0.47}, "frequency_below_which_heat_is_carried_cm-1": {"50%": 62, "90%": 175}, "percent_of_heat_by_frequency_cm-1": {"0 to 50": 42, "50 to 100": 35, "100 to 150": 9, "150 to 200": 6, "200 to 250": 3, "250 to 300": 2, "over 300": 3}, "percent_of_heat_by_branch": {"1": 17, "2": 34, "3": 28, "4": 2, "5": 2, "6": 1, "7 to 33": 16}, "modes_that_carry_the_most_heat": [{"branch": 3, "at": "q = (1/11, 0, 0)", "equivalent_wavevectors": 6, "frequency_cm-1": 35, "speed_km_per_s": 4.9, "lifetime_ps": 23, "percent_of_heat": 7.2}, {"branch": 2, "at": "q = (1/11, 0, 0)", "equivalent_wavevectors": 6, "frequency_cm-1": 24, "speed_km_per_s": 3.4, "lifetime_ps": 38, "percent_of_heat": 5.5}, {"branch": 1, "at": "q = (1/11, 0, 0)", "equivalent_wavevectors": 6, "frequency_cm-1": 18, "speed_km_per_s": 2.6, "lifetime_ps": 26, "percent_of_heat": 2.3}, {"branch": 2, "at": "q = (0, 1/11, 1/7)", "equivalent_wavevectors": 6, "frequency_cm-1": 25, "speed_km_per_s": 2.6, "lifetime_ps": 28, "percent_of_heat": 2.1}, {"branch": 3, "at": "q = (1/11, 0, 1/7)", "equivalent_wavevectors": 6, "frequency_cm-1": 38, "speed_km_per_s": 3.9, "lifetime_ps": 12, "percent_of_heat": 2.1}, {"branch": 3, "at": "q = (1/11, 1/11, 0)", "equivalent_wavevectors": 6, "frequency_cm-1": 59, "speed_km_per_s": 4.3, "lifetime_ps": 8.3, "percent_of_heat": 1.5}, {"branch": 3, "at": "q = (0, 1/11, 1/7)", "equivalent_wavevectors": 6, "frequency_cm-1": 44, "speed_km_per_s": 4.4, "lifetime_ps": 6.7, "percent_of_heat": 1.5}, {"branch": 1, "at": "q = (1/11, 0, 1/7)", "equivalent_wavevectors": 6, "frequency_cm-1": 24, "speed_km_per_s": 2.4, "lifetime_ps": 22, "percent_of_heat": 1.5}], "heat_capacity_weighted_anharmonic_linewidth_percent_of_frequency": 2.1, "cubic_forces_at_classical_thermal_displacements_percent_of_harmonic": 12, "four_phonon_percent_of_heat_carrying_phonons_scattering": 8, "tunnelling_percent_of_conductivity": 6}, "structure": {"cell": {"a": 4.89, "c": 6.679}, "sites": [["Ni", "1a", 0, 0, 0], ["S", "2d", "1/3", "2/3", 0.2304], ["O", "6g", 0.0622, 0.3645, 0.1803], ["F", "2d", "1/3", "2/3", 0.4634]], "relaxed_in": "r²SCAN+U+rVV10 (U = 2.4 eV on Ni)", "starting_structure": "a calculated one from the Alexandria database"}, "ground_state": {"method": "r²SCAN+U+rVV10", "program": "dft", "energy_above_hull_meV_per_atom": 0, "magnetic_order": "ferromagnetic", "kind_of_order_is_decided_in_this_method": false}, "notes_on_the_results": {"notes": ["The isotopes' scattering is by Tamura's formula, with each atom's density of modes from our own sum over 30,303 wavevectors, in place of phono3py's widths.", "The four-phonon rates are our own sum of the golden rule. Beside the quartic constants, their amplitude has the cubic ones in second order, which cancel much of the quartic term where stiff bonds swing.", "Resonances, which the three-phonon rates already count, are subtracted from the four-phonon ones, and a rate that then falls below zero is set to zero.", "The conductivity would be 9% higher without four-phonon scattering, and 2% lower in the relaxation-time approximation.", "Our own correction for the longest sound waves, which phono3py's mesh samples poorly, gives 11% of the conductivity.", "The grains' walls are taken to scatter every phonon. The conductivity in grains includes 0.20 W/(m K) of tunnelling, which was calculated again with the walls' scattering added to the modes' widths. The values by axis within one grain include tunnelling.", "Tunnelling isn't calculated again for the mean values without four-phonon scattering and with one isotope of each element, but is held at 0.20 W/(m K).", "By the fitted force constants, the lowest optical mode at Γ is 112 cm⁻¹, with 61% of its kinetic energy on O, 21% on F and 18% on S; and the lowest mode of the waves that double the cell, at A, is 42 cm⁻¹, moving the atoms mostly perpendicular to c, with 43% of its kinetic energy on O, 25% on S and 24% on Ni. A mode can be low because its atoms are heavy, so these shares needn't show which atom is held most loosely.", "A separate calculation of its harmonic spectrum, by frozen waves, found no imaginary mode at its own wavevectors.", "The remaining notes are on the crystal's structure and ground state.", "The magnetic order is undecided, since the lowest states are too close to rank with confidence."]}, "run_times": {"this_property": ["Drawing of randomly displaced supercells: 2 s on 4 vCPUs (AMD EPYC).", "r²SCAN+U+rVV10 single point, 124 runs (spin-polarised): from 8 s (33 atoms, 2×2×2 k-mesh) to 30 s (55 atoms, 12 k-points) on 16 vCPUs, summing to 31 min.", "r²SCAN+U+rVV10 single point, 8 runs (33 atoms, 6 k-points, spin-polarised): 17 to 24 s each on 4 vCPUs (AMD EPYC), summing to 2.7 min.", "PBEsol+U single point (11 atoms, 81 k-points, spin-polarised): 8 s on 4 vCPUs (AMD EPYC).", "PBEsol+U relaxation, 2 runs (11 atoms, spin-polarised): 10 s (75 k-points, 2 steps) and 35 s (81 k-points, 14 steps) on 4 vCPUs (AMD EPYC).", "PBEsol+U relaxation (11 atoms, 288 k-points, spin-polarised, 2 steps): 12 s on 16 vCPUs (AMD EPYC).", "PBEsol+U single point with band energies, 2 runs (11 atoms, 288 k-points, spin-polarised): 12 s (bands at 61 k-points) and 13 s (bands at 97 k-points) on 16 vCPUs.", "PBEsol+U DFPT permittivity and Born charges with their ground state (11 atoms, 75 k-points, spin-polarised): 85 s on 16 vCPUs (AMD EPYC).", "phono3py and our own script, phonon Boltzmann transport with three-phonon scattering and randomly sampled four-phonon processes, after a fit of force constants to given forces (11 atoms, 847 three-phonon q-points): 14 min on 16 vCPUs (AMD EPYC).", "Together these used 13 vCPU-hours."]}}